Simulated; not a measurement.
{"material": "amorphous Si₉₅B₅ oxide", "nominal_atomic_percent": {"B": 1.68, "O": 66.39, "Si": 31.93}, "how_its_cells_were_made": "The learned potential PET-MAD-S 1.6 cooled 6 melts of about 101 atoms (starting temperature 4400 to 4500 K) at 97 to 120 K/ps, with its pressure corrected to DFT's, to 45% of their starting temperature, and then to 300 K in a few ps. VASP, in r²SCAN+rVV10 without spin, then relaxed each glass's atoms and volume at 0 K. Springs kept the hot anions from pairing. So fast a quench leaves more disorder than a real glass has, and the composition may really crystallise or unmix.", "cell": "Number 2 of 6. One cell's values scatter about the glass's.", "atoms_in_the_cell": {"B": 2, "O": 67, "Si": 32}, "structure": {"method": "A learned potential's quench, last relaxed in r²SCAN+rVV10 by our DFT code.", "cubic_cell_side_angstrom": 11.371, "positions_angstrom": {"B": [[10.68, 5.57, 8.91], [0.99, 5.74, 4.6]], "O": [[0.46, 8.86, 9.54], [4.94, 8.13, 5.38], [3.23, 9.24, 3.75], [5.05, 0.89, 8.78], [7.35, 8.14, 4.68], [2.28, 6.12, 0.95], [1.65, 4.65, 5.08], [10.01, 4.74, 9.75], [7.18, 10.77, 8.76], [0.33, 6.32, 9.39], [7.59, 3.16, 5.4], [3.64, 5.82, 3.12], [7.15, 1.55, 10.25], [5.35, 4.15, 11.34], [2.48, 2.87, 6.53], [9.41, 9.4, 8.61], [6.97, 8.23, 8.87], [10.24, 5.63, 7.61], [5.85, 10.04, 3.49], [9.63, 5.18, 1.0], [6.47, 5.86, 9.68], [5.47, 1.39, 3.68], [10.39, 10.79, 10.61], [9.98, 8.85, 4.02], [5.99, 5.9, 4.39], [3.05, 1.54, 4.45], [8.75, 6.95, 2.76], [2.96, 10.44, 8.48], [0.23, 6.44, 5.47], [2.08, 3.83, 2.16], [1.05, 6.05, 3.28], [2.34, 1.31, 8.89], [2.49, 5.01, 7.93], [4.76, 6.76, 0.17], [0.92, 9.43, 2.58], [2.57, 7.53, 10.24], [9.13, 6.78, 5.48], [4.76, 10.8, 5.44], [8.14, 9.51, 10.9], [5.3, 2.05, 6.13], [9.87, 9.68, 1.58], [2.93, 11.13, 1.95], [0.3, 3.75, 0.2], [1.98, 1.75, 0.52], [7.03, 2.51, 1.27], [7.24, 0.48, 5.31], [8.27, 4.46, 3.14], [1.77, 0.35, 6.4], [0.07, 2.11, 2.23], [2.07, 7.56, 7.75], [4.45, 1.94, 1.22], [5.49, 4.07, 2.54], [0.19, 11.06, 8.28], [3.75, 0.08, 10.88], [4.55, 6.98, 8.39], [3.65, 5.83, 6.11], [8.55, 0.44, 0.83], [3.1, 8.61, 1.21], [9.43, 2.2, 3.86], [4.27, 3.81, 4.68], [0.47, 1.96, 4.84], [9.93, 4.36, 5.27], [7.11, 5.81, 0.98], [7.33, 1.76, 7.67], [10.73, 11.3, 3.54], [6.59, 6.61, 6.89], [9.25, 2.79, 11.26]], "Si": [[6.24, 7.16, 5.39], [4.63, 9.46, 4.51], [10.78, 10.03, 9.24], [1.34, 7.57, 9.21], [6.66, 0.9, 8.87], [4.87, 4.97, 3.71], [5.96, 0.01, 4.43], [10.74, 9.81, 2.94], [8.01, 1.82, 0.21], [2.64, 4.48, 6.36], [10.14, 4.13, 11.24], [3.3, 0.88, 0.84], [6.92, 1.89, 6.13], [3.63, 0.35, 9.3], [10.88, 1.53, 3.62], [8.4, 5.58, 1.97], [2.51, 9.61, 2.35], [4.5, 2.2, 4.71], [7.92, 9.45, 9.28], [9.23, 10.44, 0.32], [3.25, 6.45, 7.59], [1.89, 1.71, 5.55], [1.72, 0.08, 7.98], [2.25, 5.42, 2.38], [5.54, 3.13, 1.24], [5.93, 5.67, 11.22], [1.11, 2.87, 1.27], [8.8, 3.58, 4.4], [3.22, 7.27, 0.31], [10.23, 5.77, 6.02], [8.84, 7.71, 4.19], [6.17, 6.9, 8.45]]}}, "density": {"method": "The volume that VASP's r²SCAN+rVV10 gave after the learned potential's quench.", "known_error": "It was 4% from the measured density (root mean square) in 45 oxide glasses and dense films.", "g_per_cm3": 2.25}, "thermal_conductivity": {"method": "Calculated by the harmonic theory of Allen and Feldman, in r²SCAN+rVV10 without spin, by our plane-wave PAW DFT code. That relaxed the cell's atoms again at its volume, to 0.003 eV/Å, and found its force constants by perturbation theory, at 500 eV and Γ. They were interpolated to 4×4×4 wavevectors, with the long-ranged forces of the Born charges. A mode's diffusivity sums its couplings to the others by the heat flux, and we gave that sum's delta function a Gaussian's standard deviation of 1.5 meV, which is four spacings of the lower half of the modes. The modes have Bose–Einstein statistics, and the structure is frozen at every temperature. Anharmonicity, the long free paths of sound waves, any electrons' heat and a film's interfaces are left out.", "known_error": "It usually reads low, and it failed its check on films. For about 55 bulk oxide glasses at room temperature, it gave a median 0.8 of the measured value, and 0.65 to 1.1 for eight in ten. About a quarter of those were measured as diffusivities, which we multiplied by our own heat capacities. For 19 oxide and nitride films the median was 0.8 too, but that range was 0.5 to 1.6, and it predicted the changes between one laboratory's films no better than assuming none. In–Zn and In–Ga–Zn oxides read 0.45 to 0.75, and no oxide of Hf or Zr could be checked. Other temperatures are nearly unchecked, and the cold values can be much lower still, as Si₃N₄'s was at 100 K.", "at_300_k_w_per_m_k": 1.04, "along_x_y_and_z_at_300_k_w_per_m_k": [1.16, 0.967, 0.99], "by_temperature_w_per_m_k": {"100 K": 0.521, "150 K": 0.722, "200 K": 0.862, "250 K": 0.963, "300 K": 1.04, "400 K": 1.14, "500 K": 1.2, "600 K": 1.24}}, "dielectric_response": {"method": "Perturbation theory in r²SCAN+rVV10 by our DFT code, on a shifted 2×2×2 mesh, with the ions' part from the harmonic modes at Γ. One soft mode can dominate that part in a cell.", "known_error": "These weren't themselves checked against measurements. In 356 oxide cells both constants were a median 2% above those of a method in VASP, whose static constant erred by about 25% against measured oxides. That one was 1.6 to 1.8 times too high for five of nine films with much La or Zr, and only 0.4 to 0.6 of the four highest measured constants, those of Nb₂O₅, SrTa₂O₆, LaLuO₃ and a bismuth borate.", "electronic_dielectric_constant": 2.18, "static_dielectric_constant": 3.95, "mean_born_charges_e": {"B": 2.24, "O": -1.6, "Si": 3.21}}, "run_times": ["r²SCAN+rVV10 relaxation, perturbation theory with a field and Allen–Feldman sums in our DFT code (101 atoms): 443 s on 16 vCPUs (AMD EPYC)."]}